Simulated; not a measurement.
{"formula": "AgAl5Te8", "space_group": "P-42m", "property": "Seebeck coefficient against doping and temperature", "of": {"carriers": "holes"}, "method": {"name": "Boltzmann equation at a constant relaxation time, on r²SCAN's bands with spin–orbit coupling and without rVV10", "program": "The DFT code and BoltzTraP2 26.3.1", "known_error": "In our only tests with gaps over 1 eV in r²SCAN, on three oxides and TiCoSb, whose gaps reach 2.2 eV, it fell short of all 14 measured coefficients, typically by a third. Our checks add no k-points between the lines that a note describes, so a value can occasionally be off by several times what they show, above all where many bands cross near an edge, as in a supercell."}, "notes": ["Each mass is that of one parabolic band with as many holes and the same conductivity or Seebeck coefficient.", "While one sign of carrier conducts, the coefficient depends on how the relaxation time changes with energy, and not on its length. The second set of values has scattering in proportion to the density of states, which in doped crystals missed measurements by more, nearly always falling short, and sometimes had the wrong sign.", "The highest power factor is sought among the dopings of 10¹⁷ to 10²¹ per cm³ that give the coefficient the carriers' own sign, and leave the Fermi level within 0.5 eV of the gap.", "Doping only moves the Fermi level in the static crystal's bands, which is crude at 10²¹ per cm³. Phonon drag and polarons are left out, and whether the crystal can be so doped or so heated isn't calculated.", "The remaining notes are on the crystal's structure and ground state.", "r²SCAN+rVV10 puts Cu's and Ag's filled d levels too high, so such a compound's gap is typically 0.6 to 1.1 eV too narrow, and can close."], "caution": "Some of these results are doubtful; see the notes after them.", "structure": {"cell": {"a": 5.94, "c": 12.338}, "sites": [["Ag", "1a", 0, 0, 0], ["Al", "1b", 0.5, 0.5, 0.5], ["Al", "4m", 0, 0.5, 0.2516], ["Te", "4n", 0.2329, 0.2329, 0.3871], ["Te", "4n", 0.2696, 0.2696, 0.8716]], "relaxed_in": "r²SCAN+rVV10", "starting_structure": "a calculated one, made by putting other elements into a structure from the Materials Project or the Crystallography Open Database and relaxing it with the learned potential PET-OMat"}, "values": {"net_doping_per_cm3": [1e+18, 1e+19, 1e+20, 1e+21], "seebeck_coefficient_microvolt_per_K": {"300 K": [622, 424, 228, 63], "600 K": [690, 492, 294, 106], "900 K": [709, 526, 328, 132]}, "seebeck_coefficient_with_scattering_by_density_of_states_microvolt_per_K": {"300 K": [583, 387, 202, 37], "600 K": [663, 465, 268, 97], "900 K": [681, 512, 315, 135]}, "seebeck_coefficient_by_axis_microvolt_per_K": {"a": {"300 K": [622, 424, 228, 63], "600 K": [690, 491, 294, 106], "900 K": [712, 526, 328, 132]}, "c": {"300 K": [null, null, null, 145], "600 K": [null, null, null, 139], "900 K": [459, null, null, 140]}}, "conductivity_over_relaxation_time_1e18_per_ohm_m_s": {"300 K": [0.031, 0.31, 3.2, 32], "600 K": [0.032, 0.32, 3.2, 30], "900 K": [0.031, 0.3, 3.0, 29]}, "conductivity_over_relaxation_time_by_axis_1e18_per_ohm_m_s": {"a": {"300 K": [0.046, 0.46, 4.7, 48], "600 K": [0.047, 0.47, 4.7, 45], "900 K": [0.046, 0.45, 4.5, 43]}, "c": {"300 K": [null, null, null, 1.1], "600 K": [null, null, null, 1.2], "900 K": [0.001, null, null, 1.1]}}, "undoped_seebeck_coefficient_microvolt_per_K": {"600 K": -269, "900 K": -193}, "undoped_seebeck_coefficient_with_scattering_by_density_of_states_microvolt_per_K": {"600 K": -693, "900 K": -397}, "undoped_seebeck_coefficient_by_axis_microvolt_per_K": {"a": {"600 K": -92, "900 K": -92}, "c": {"600 K": -1190, "900 K": -829}}, "undoped_conductivity_over_relaxation_time_1e18_per_ohm_m_s": {"600 K": 4.8e-05, "900 K": 0.0058}, "undoped_conductivity_over_relaxation_time_by_axis_1e18_per_ohm_m_s": {"a": {"600 K": 6.1e-05, "900 K": 0.0075}, "c": {"600 K": 2.3e-05, "900 K": 0.0024}}, "undoped_carriers_of_each_sign_per_cm3": {"600 K": 590000000000000.0, "900 K": 7.4e+16}, "fermi_level_below_the_valence_band_top_eV": {"300 K": [-0.12, -0.06, 0.01, 0.15], "600 K": [-0.29, -0.17, -0.04, 0.14], "900 K": [-0.48, -0.3, -0.11, 0.12]}, "conductivity_mass_in_electron_masses": {"300 K": [0.91, 0.91, 0.89, 0.88], "600 K": [0.89, 0.89, 0.89, 0.92], "900 K": [0.92, 0.93, 0.93, 0.98]}, "seebeck_mass_in_electron_masses": {"300 K": [2.7, 2.7, 2.6, 2.2], "600 K": [2.3, 2.3, 2.3, 1.9], "900 K": [2.0, 2.0, 2.0, 1.7]}, "highest_power_factor_over_relaxation_time_1e10_W_per_m_K2_s": {"300 K": 19, "600 K": 40, "900 K": 55}, "doping_at_that_power_factor_per_cm3": {"300 K": 2e+20, "600 K": 5e+20, "900 K": 6e+20}, "seebeck_coefficient_at_that_power_factor_microvolt_per_K": {"300 K": 158, "600 K": 162, "900 K": 174}, "gap_of_these_bands_eV": 1.29}, "ground_state": {"method": "r²SCAN+rVV10", "program": "dft", "energy_above_hull_meV_per_atom": 8, "magnetic_order": "none"}, "notes_on_the_results": {"notes": ["The undoped crystal's own electrons and holes change the coefficient by 10 μV/K or more up to 10¹⁸ per cm³ at 900 K, and the second set's often at heavier doping and lower temperature too. Those values hang on the gap, and on giving electrons and holes the same relaxation time. r²SCAN usually makes a gap too narrow. HSE06 gives these bands a gap of 1.63 eV.", "The bands have a gap of 1.29 eV, against a gap of 1.30 eV without spin–orbit coupling.", "The sums count the calculated bands' states within 1.2 eV of the band edges, with BoltzTraP2's limit on the Fermi function's argument (fd._FD_XMAX) set to 60. For the second set, our script finds the mean squared velocity at each energy in bins of 0.005 meV, on up to eight randomly shifted k-meshes.", "BoltzTraP2 interpolated the bands from 631 k-points that symmetry leaves distinct, and misses further points near the edges by about 1 meV. The crystal's lattice planes lie up to 12.3 Å apart, so each k-point near a band edge was put on a line of 16 across the zone, at right angles to those planes. As a check, the sums were repeated with lines of half as many, and with a Fourier series that is smoother from one line to the next, each time with other random shifts. That changes the given tables of Seebeck coefficients and conductivities by 5% or less, with a coefficient's size taken as at least 86 μV/K and at most 500. Any that it changes by over 5%, or doesn't give, is null, as is an axis's coefficient wherever its conductivity is. So is any mass or power factor that rests on one, or itself changes by over 10%, or whose best doping isn't settled.", "The undoped values hang on the gap, and the coefficient above all on the assumption that electrons and holes have the same relaxation time. At 600 and 900 K they hold only for a perfect crystal, since a real one's defects can outnumber so few carriers. At 300 K so few carriers cross the gap that they aren't given.", "The values without an axis are for grains of all orientations side by side. It can conduct under 5% as well along c as it does at best, so the coefficient there is of little use, and a few carriers of the other sign can set it.", "The remaining notes are on the crystal's structure and ground state.", "Another structure of this formula, one built by analogy with a form of AgIn₅Te₈, in space group C2, lies 6 meV per atom below the crystal."]}, "run_times": {"this_property": ["r²SCAN single point, 2 runs (14 atoms): 16 s (32 k-points) and 29 s (100 k-points) on 4 vCPUs (AMD EPYC).", "r²SCAN single point with band energies, 2 runs (14 atoms, 32 k-points): 21 s (bands at 9 k-points) and 31 s (bands at 25 k-points) on 4 vCPUs (AMD EPYC).", "r²SCAN+SOC single point with band energies, 3 runs (14 atoms, 32 k-points): from 34 s (bands at 18 k-points) to 4.1 min (bands at 161 k-points) on 16 vCPUs (Intel Xeon), summing to 5.9 min.", "r²SCAN+SOC single point with band energies, 2 runs (14 atoms, 32 k-points, bands at 203 k-points): 7.1 to 8.8 min each on 16 vCPUs (Intel Xeon).", "BoltzTraP2, band interpolation and Boltzmann transport, 3 runs (14 atoms, 24 bands): from 13 s (326 irreducible k-points) to 19 s (631 irreducible k-points) on 4 vCPUs (Intel Xeon), summing to 49 s.", "Together these used 6.0 vCPU-hours."]}}